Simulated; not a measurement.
{"series": "The residual resistivity of TaC (rock salt) with Si on sites of Ta", "what_changes": "their number", "about": "These values are gathered from the members' own records, and the series may have further members that aren't given here. A pair of members is compared in the methods that have both. The methods disagree on it if two put it in opposite orders, each by more than any stated margin, and it's otherwise too close to tell if one is within that margin. Signs are counted likewise. A percentage is null where the mean size is within the margin. Agreement between methods doesn't show that they're right.", "quantities": [{"quantity": "the residual resistivity, in µΩ·cm", "methods_and_checks": ["The Kubo–Greenwood formula on plane-wave DFT in VASP, with our own extrapolation from an added scattering rate η to none, in three random supercells of about 200 sites, with their atoms at rest after relaxations by a learned potential and then PBEsol. The cells' scatter leaves a value unsure by several per cent or more, in all the methods alike, so close members' order is unsure. We didn't calculate whether a crystal would hold so much disorder. We compared about 680 of our results with about 3 defects for each 100 sites, in PBEsol, with the dilute limit by another method and program, which they needn't match exactly. In hosts with ample carriers, about 530 defects with no spin gave a median of 0.99 times that limit, with four fifths between 0.78 and 1.22 times, and all between 0.3 and 2.5. Another 70 weak scatterers, whose limit is under 5 µΩ·cm, gave 0.8 to 2.3 times, and 34 that were run with spin 0.2 to 1.9. In semimetals and other hosts with few carriers, 46 gave 0.1 to 3.3 times. That leaves out the cases that we call unresolved and ten whose guests lay in another place, and no larger amount was compared. The functionals share these errors, so their spread is no bound on them. This method narrowly passed its lab check on crystals. r²SCAN (or PBEsol, for three with moments) was off by a factor of 1.32 on average, where our limit for passing is 1.35, against the measured residual resistivities of 21 crystals with 2 to 26% of vacancies or solutes. It gave 0.6 to 1.3 times the measured value, but 3.5 times for one nitride whose perfect crystal is unstable. It put in the right order all ten pairs that differ only in amount, and whose measured values differ by over 20%. None had interstitials or exchanged atoms, and none was of NiAl, TiN, Ru, Mo, Rh or Ir."], "members": [{"member": "2.9 for each 100 of all its sites, which is 6% of its Ta sites", "r²SCAN": 29.0, "PBEsol": 28.9, "LDA": 29.3}, {"member": "5.8 for each 100 of all its sites, which is 12% of its Ta sites", "r²SCAN": 53.7, "PBEsol": 53.2, "LDA": 54.0}, {"member": "12.0 for each 100 of all its sites, which is 24% of its Ta sites", "r²SCAN": 92.6, "PBEsol": 91.8, "LDA": 92.8}], "agreement": {"margin": 2.0, "all methods": {"on_each_member's_sign": {"agree": 3, "disagree": 0}, "on_each_pair's_order": {"agree": 3, "disagree": 0}}, "PBEsol against r²SCAN": {"on_each_member's_sign": {"agree": 3, "disagree": 0}, "on_each_pair's_order": {"agree": 3, "disagree": 0}, "mean_difference": -0.467, "mean_absolute_difference_as_percent_of_the_mean_size": 0.8, "mean_absolute_difference_in_changes_between_members_as_percent_of_their_mean_size": 1.1}, "LDA against r²SCAN": {"on_each_member's_sign": {"agree": 3, "disagree": 0}, "on_each_pair's_order": {"agree": 3, "disagree": 0}, "mean_difference": 0.267, "mean_absolute_difference_as_percent_of_the_mean_size": 0.5, "mean_absolute_difference_in_changes_between_members_as_percent_of_their_mean_size": 0.2}}}]}